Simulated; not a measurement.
{"formula": "Sr2Pd2In", "space_group": "C2/c", "property": "phonon spectrum", "method": {"name": "harmonic phonons by finite displacements in r²SCAN", "program": "The DFT code for the forces and phonopy 4.13 for the interpolation, with our own scripts for the force constants and sums", "known_error": "In our tests on crystals that r²SCAN makes metals without moments, the entropy at 298 K was typically 2% from the measured one and at worst 13% too low (13 crystals), the highest optical frequency at Γ, without any longitudinal shift, typically 4% and at worst 14% (14), and the zone's boundary wasn't tested."}, "notes": ["The force constants are from frozen waves at 6 distinct wavevectors, on a superlattice that is at least 12 Å across.", "The electrons are smeared by 0.15 eV, which weakens any anomaly that comes from the Fermi surface.", "The sums over the modes are given whether or not the crystal survives to each temperature, and leave out anharmonicity, thermal expansion and the electrons' part.", "The k-points can move a metal's low modes far: in our tests a denser mesh raised one by half in one metal, and made a large imaginary one real in another.", "An instability that the Fermi surface causes between the calculated wavevectors could be missed, as could a weak one to a uniform strain.", "The Debye temperature is that of a Debye spectrum with the same mean frequency, and can lie far from the usual one, which rests on the sound waves.", "The dispersion's lines are in the reciprocal axes of the conventional cell, and run from Γ up to the wave that doubles the primitive cell. A point with * is interpolated, which is least sure for the lowest branches, and can make a real mode imaginary.", "Wavevectors q are in the reciprocal axes of the conventional cell."], "caution": "The crystal's structure or ground state is in some doubt; see the notes after the results.", "values": {"has_imaginary_modes": false, "highest_frequency_cm-1": 164, "optical_frequencies_at_gamma_cm-1": [71, 71, 72, 73, 81, 85, 85, 91, 96, 97, 98, 98, 101, 102, 107, 114, 115, 117, 118, 124, 124, 130, 130, 136, 139, 158, 163], "frequencies_at_zone_boundary_cm-1": {"q = (0, 0, 1/2)": [38, 38, 41, 41, 69, 69, 84, 84, 89, 89, 91, 91, 96, 96, 102, 102, 104, 104, 109, 109, 115, 115, 126, 126, 131, 131, 136, 136, 161, 161], "q = (1, 0, 0)": [47, 58, 60, 66, 66, 68, 74, 75, 75, 76, 85, 87, 93, 96, 97, 99, 100, 107, 107, 113, 113, 120, 129, 130, 133, 136, 140, 140, 155, 159], "q = (1/2, 1/2, 1/2)": [49, 56, 65, 65, 66, 68, 72, 74, 78, 85, 87, 91, 93, 95, 99, 100, 104, 107, 107, 115, 116, 119, 122, 129, 132, 134, 139, 142, 159, 161], "q = (1, 0, 1/2)": [49, 49, 59, 59, 65, 65, 73, 73, 78, 78, 88, 88, 95, 95, 98, 98, 107, 107, 113, 113, 121, 121, 127, 127, 135, 135, 138, 138, 157, 157], "q = (1/2, 1/2, 0)": [50, 52, 55, 63, 69, 75, 76, 79, 80, 84, 86, 86, 93, 94, 98, 99, 102, 103, 107, 110, 120, 121, 127, 128, 129, 135, 139, 142, 159, 162]}, "dispersion_cm-1": {"(ζ, 0, 0)": {"ζ = 0": [0, 0, 0, 71, 71, 72, 73, 81, 85, 85, 91, 96, 97, 98, 98, 101, 102, 107, 114, 115, 117, 118, 123, 124, 130, 130, 136, 139, 158, 163], "ζ = 1/2*": [31, 34, 54, 60, 67, 70, 74, 79, 83, 83, 86, 90, 94, 97, 99, 100, 101, 108, 108, 111, 114, 123, 127, 128, 129, 133, 139, 140, 158, 159], "ζ = 1": [47, 58, 60, 66, 66, 68, 74, 75, 75, 76, 85, 87, 93, 96, 97, 99, 100, 107, 107, 113, 113, 120, 129, 130, 133, 136, 140, 140, 155, 159]}, "(0, ζ, 0)": {"ζ = 0": [0, 0, 0, 71, 71, 72, 73, 81, 85, 85, 91, 96, 97, 98, 98, 101, 102, 107, 114, 115, 117, 118, 123, 124, 130, 130, 136, 139, 158, 163], "ζ = 1/2*": [44, 50, 64, 67, 68, 72, 76, 79, 82, 83, 84, 88, 90, 93, 95, 99, 101, 102, 110, 114, 115, 125, 127, 131, 133, 133, 137, 139, 158, 163], "ζ = 1": [47, 58, 60, 66, 66, 68, 74, 75, 75, 76, 85, 87, 93, 96, 97, 99, 100, 107, 107, 113, 113, 120, 129, 130, 133, 136, 140, 140, 155, 159]}, "(0, 0, ζ)": {"ζ = 0": [0, 0, 0, 71, 71, 72, 73, 81, 85, 85, 91, 96, 97, 98, 98, 101, 102, 107, 114, 115, 117, 118, 123, 124, 130, 130, 136, 139, 158, 163], "ζ = 1/4*": [20, 21, 37, 57, 59, 78, 81, 84, 85, 90, 93, 95, 96, 96, 97, 99, 105, 108, 111, 113, 113, 118, 124, 128, 129, 131, 135, 138, 159, 163], "ζ = 1/2": [38, 38, 41, 41, 69, 69, 84, 84, 89, 89, 91, 91, 96, 96, 102, 102, 104, 104, 109, 109, 115, 115, 126, 126, 131, 131, 136, 136, 161, 161]}}, "density_of_states": {"bin_width_cm-1": 10, "percent_of_modes": [0, 0, 1, 1, 3, 4, 6, 11, 11, 14, 11, 8, 9, 12, 1, 4, 2]}, "mean_frequency_cm-1": 100, "mean_frequency_by_element_cm-1": {"Sr": 101, "Pd": 95, "In": 108}, "debye_temperature_of_the_mean_frequency_K": 192, "widest_gap_cm-1": 12, "branch_groups": [{"branches": 28, "range_cm-1": [0, 143], "kinetic_energy_percent": {"Sr": 42, "Pd": 41, "In": 17}}, {"branches": 2, "range_cm-1": [155, 164], "kinetic_energy_percent": {"In": 62, "Pd": 31}}], "zero_point_energy_meV_per_atom": 18.6, "vibrational_free_energy_meV_per_atom": {"50 K": 17, "100 K": 10, "200 K": -19, "298 K": -60, "600 K": -230, "1000 K": -515}, "vibrational_entropy_J_per_K_mol_atoms": {"50 K": 7.3, "100 K": 19.5, "200 K": 35.1, "298 K": 44.8, "600 K": 62.0, "1000 K": 74.7}, "isochoric_heat_capacity_J_per_K_mol_atoms": {"50 K": 13.3, "100 K": 20.8, "200 K": 23.8, "298 K": 24.4, "600 K": 24.8, "1000 K": 24.9}, "isochoric_specific_heat_at_298_K_J_per_g_K": 0.243, "mean_on_site_force_constant_N_per_m": {"Sr": 57, "Pd": 63, "In": 89}, "rms_displacement_along_one_axis_at_298_K_Å": {"Sr": 0.11, "Pd": 0.111, "In": 0.102}, "rms_displacement_along_one_axis_at_0_K_Å": {"Sr": 0.046, "Pd": 0.044, "In": 0.04}, "rms_displacement_by_axis_at_298_K_Å": {"Sr": {"a": 0.108, "b": 0.107, "c": 0.114}, "Pd": {"a": 0.115, "b": 0.113, "c": 0.104}, "In": {"a": 0.103, "b": 0.105, "c": 0.098}}}, "structure": {"cell": {"a": 10.467, "b": 6.049, "c": 8.356, "beta": 103.71}, "sites": [["Sr", "8f", 0.1483, 0.1409, 0.1473], ["Pd", "8f", 0.1338, 0.3635, 0.503], ["In", "4e", 0, 0.6332, 0.25]], "relaxed_in": "r²SCAN", "starting_structure": "a measured one from the Crystallography Open Database"}, "ground_state": {"method": "r²SCAN", "program": "dft", "energy_above_hull_meV_per_atom": 0, "magnetic_order": "none"}, "notes_on_the_results": {"notes": ["The zone's boundary is listed only where a wave doubles the cell. The softest mode there has 43% of its kinetic energy on Pd, 32% on Sr and 24% on In, and moves the atoms mostly along b.", "The remaining notes are on the crystal's structure and ground state.", "Learned potentials relaxed some other structures of this formula and put them higher, and DFT didn't calculate them, so one may still be lower."]}, "run_times": {"this_property": ["r²SCAN single point, 73 runs: from 12 s (10 atoms, 240 k-points) to 1.7 min (20 atoms, 120 k-points) on 16 vCPUs, summing to 68 min.", "phonopy, phonon spectrum and thermal properties from given force constants (10 atoms): 2 s on 4 vCPUs (AMD EPYC).", "phonopy, phonon density of states from given force constants (10 atoms): 1 s on 4 vCPUs (AMD EPYC).", "phonopy, phonon dispersion from given force constants (10 atoms): 1 s on 4 vCPUs (AMD EPYC).", "Together these used 18 vCPU-hours."]}}